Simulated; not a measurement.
{"formula": "Y6Bi2TeSe3", "space_group": "C2/m", "property": "relaxed structure and formation energy", "method": {"name": "r²SCAN+rVV10", "program": "our DFT code"}, "notes": ["A learned potential took the relaxation's first steps, and DFT finished it. No distortion of lower symmetry was looked for, except any that an order of spins or orbitals brings, so the crystal may be unstable against one.", "The values with spin–orbit coupling rest on a further run, with no atom moved. All the others leave it out. In our tests on six compounds, our DFT code and VASP differed by 0.01 eV per atom on average in the coupling's effect on the formation energy.", "The hull is built from a list of measured and predicted phases of these elements, in the same method. Most of those were relaxed by a learned potential and then loosely by DFT, which in a few left the potential's cell as it was.", "In our tests the cohesive energies of 22 transition metals missed by 0.4 eV per atom on average, and a compound carries its elements' errors in proportion.", "Without spin–orbit coupling, which lowers free atoms of Tl, Pb, Bi and Po, the cohesive energy is too high.", "The states at the Fermi level are averaged over about 0.1 eV.", "A label such as Y1 counts that element's sites, in the structure's order.", "Our list of phases has no other structure of this formula, so none was compared."], "values": {"formation_energy_eV_per_atom": -1.648, "energy_above_hull_meV_per_atom": 32, "cohesive_energy_eV_per_atom": 5.13, "band_gap_eV": 0.0, "states_at_fermi_level_per_eV_per_atom": 0.36, "unenhanced_sommerfeld_coefficient_mJ_per_K2_per_mol_of_atoms": 0.85, "density_g_per_cm3": 6.77, "volume_Å3_per_atom": 26.88, "magnetic_order": "none", "formation_energy_with_spin_orbit_eV_per_atom": -1.638, "band_gap_with_spin_orbit_eV": 0.0, "states_at_fermi_level_with_spin_orbit_per_eV_per_atom": 0.37, "dimensions_of_bonding": 3, "is_polar": false, "nearest_neighbours_Å": {"Y–Se": 2.88, "Y–Bi": 3.08, "Y–Te": 3.11}, "neighbours": {"Y1": "3 Se (1 at 2.91 and 2 at 2.92 Å) and 3 Bi (2 at 3.09 and 1 at 3.10 Å)", "Y2": "3 Se (1 at 2.89 and 2 at 2.91 Å), 2 Bi at 3.08 Å and 1 Te at 3.11 Å [YSe₃Te, with angles of 89, 93, 94 and 176°]", "Y3": "3 Se (2 at 2.88 and 1 at 2.90 Å), 1 Bi at 3.08 Å and 2 Te at 3.12 Å", "Bi": "6 Y (3 at 3.08, 2 at 3.09 and 1 at 3.10 Å) [octahedron, angles 86 to 95°]", "Te": "6 Y (2 at 3.11 and 4 at 3.12 Å) [TeY₆ octahedron, angles 85 to 95°]", "Se1 and Se2": "6 Y at 2.88 to 2.92 Å [SeY₆ octahedron, angles 85 to 95°]"}, "shortest_distances_of_other_pairs_Å": {"Y–Y": 3.9}, "lowest_mixture_of_other_formulas": [{"formula": "YSe", "space_group": "Fm-3m", "share_of_atoms": 0.4, "formation_energy_eV_per_atom": -2.041, "structure_is_from": "the Materials Project"}, {"formula": "Y6Bi5Te", "space_group": "C2/m", "share_of_atoms": 0.4, "formation_energy_eV_per_atom": -1.234, "structure_is_from": "Alexandria"}, {"formula": "Y2TeSe", "space_group": "P6_3/mmc", "share_of_atoms": 0.2, "formation_energy_eV_per_atom": -1.85, "structure_is_by_analogy": true}], "energy_above_that_mixture_meV_per_atom": 32}, "structure": {"cell": {"a": 18.503, "b": 4.229, "c": 8.489, "beta": 103.78}, "sites": [["Y", "4i", 0.1619, 0, 0.5956], ["Y", "4i", 0.173, 0, 0.0723], ["Y", "4i", 0.495, 0, 0.268], ["Bi", "4i", 0.334, 0, 0.6677], ["Te", "2a", 0, 0, 0], ["Se", "2c", 0, 0, 0.5], ["Se", "4i", 0.334, 0, 0.1658]], "relaxed_in": "r²SCAN+rVV10", "before_relaxation": {"source": "a calculated one from the Alexandria database", "space_group": "C2/m", "cell": {"a": 18.666, "b": 4.246, "c": 8.571, "beta": 104.1}, "sites": [["Y", "4i", 0.161, 0, 0.5969], ["Y", "4i", 0.1735, 0, 0.0719], ["Y", "4i", 0.4946, 0, 0.2687], ["Bi", "4i", 0.3338, 0, 0.6673], ["Te", "2a", 0, 0, 0], ["Se", "2c", 0, 0, 0.5], ["Se", "4i", 0.3341, 0, 0.1653]]}}, "notes_on_the_results": {"notes": ["Through its 3 Se, Y1 shares edges with 3 Y, and corners with 9 Y (Y–Se–Y 93 to 180°). Through its 1 Te and 3 Se, Y2 shares edges with 5 Y, and corners with 10 Y (Y–Se/Te–Y 93 to 180°). Through its 2 Te and 3 Se, Y3 shares edges with 8 Y, and corners with 9 Y (Y–Se/Te–Y 93 to 180°). That count leaves out Bi.", "The formation energy is relative to hcp Y (ferromagnetic in r²SCAN+rVV10, unlike the real metal; the moments lower that metal by about 40 meV per Y atom), rhombohedral Bi, trigonal Te and trigonal Se.", "No lower state came from starting with parallel spins."], "on_the_method": {"known_error": "On compounds with a large volume per atom in our tests, it missed measured formation enthalpies by 0.06 eV per atom and volumes by 1.7% on average. Its competing phases and elements may have used any of our builds. Put on one zero, their energies agreed within 0.13 meV per atom in nine of ten, but about one magnetic run in fifty ended in another state."}}, "run_times": {"relaxation_and_ground_state": ["The learned potential PET-MAD, first guess at the structure, which DFT may not use (12 atoms): 11 s on 4 vCPUs (AMD EPYC).", "Our DFT code, r²SCAN+rVV10 single point (12 atoms, 36 k-points, spin-polarised): 18 s on 4 vCPUs (AMD EPYC).", "Our DFT code, r²SCAN+rVV10 single point, 4 runs (12 atoms): from 9 s (120 k-points, light settings) to 14 s (288 k-points) on 16 vCPUs (AMD EPYC), summing to 45 s.", "Our DFT code, r²SCAN+rVV10 relaxation (12 atoms, 135 k-points, 5 steps): 15 s on 16 vCPUs (AMD EPYC).", "Our DFT code, r²SCAN+rVV10 single point with band energies (12 atoms, 135 k-points, bands at 225 k-points): 20 s on 16 vCPUs (AMD EPYC).", "Our DFT code, r²SCAN+rVV10 single point with density of states (12 atoms, 80 k-points, 640-point k-mesh for the density of states): 20 s on 16 vCPUs (AMD EPYC).", "Our DFT code, r²SCAN+rVV10+SOC single point with density of states (12 atoms, 80 k-points, 640-point k-mesh for the density of states): 65 s on 16 vCPUs (AMD EPYC).", "Together these used 46 vCPU-minutes."]}}